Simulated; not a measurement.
{"formula": "SrCaAsCl", "space_group": "R3m", "property": "spin–orbit splittings at the band edges", "method": {"name": "r²SCAN with spin–orbit coupling", "program": "dft", "known_error": "In our tests on 11 semiconductors with no atom heavier than tellurium, r²SCAN's split-off energies were typically 5% under the measured ones (in Carrier and Wei, arXiv:cond-mat/0403409), while its gaps are usually too narrow, and its spin splittings have had only one test against measurement (Sakano et al., arXiv:1205.3005)."}, "notes": ["The bands, and so the gap, were made self-consistent with spin–orbit coupling, with no atom moved.", "Coordinates of k are in the reciprocal axes of the conventional cell.", "The remaining notes are on the crystal's structure and ground state.", "The gap in r²SCAN+rVV10 is typically 20 to 30% too narrow, by our tests."], "values": {"r²SCAN_gap_without_the_coupling_eV": 1.65, "r²SCAN_gap_with_the_coupling_eV": 1.58, "valence_top_at": "Γ", "conduction_bottom_at": "zone-boundary point k = (0, 0.5, 1)", "valence_spin_splitting_meV": 0, "valence_spin_splitting_coefficient_α_eV_Å": "under 0.05", "conduction_spin_splitting_meV": 0, "conduction_spin_splitting_coefficient_α_eV_Å": "under 0.05"}, "structure": {"cell": {"a": 4.375, "c": 20.563}, "sites": [["Sr", "3a", 0, 0, 0], ["Ca", "3a", 0, 0, 0.4821], ["As", "3a", 0, 0, 0.7476], ["Cl", "3a", 0, 0, 0.2411]], "relaxed_in": "r²SCAN+rVV10", "starting_structure": "a calculated one from the Open Quantum Materials Database"}, "ground_state": {"method": "r²SCAN+rVV10", "program": "dft", "energy_above_hull_meV_per_atom": 35, "magnetic_order": "none"}, "notes_on_the_results": {"notes": ["Without the coupling, neither edge is a threefold level that lies clear of the other bands, so no split-off energy is given.", "Spins at the valence edge: the band's two branches lie within 1 meV of each other. Near Γ they have no splitting that is linear in k, or one with a coefficient under 0.05 eV Å.", "Spins at the conduction edge: the band's two branches lie within 1 meV of each other. Near the zone-boundary point k = (0, 0.5, 1) they have no splitting that is linear in k, or one with a coefficient under 0.05 eV Å. The fit gives about 0.010, which is too small to be resolved here."]}, "run_times": {"this_property": ["r²SCAN single point, 2 runs (4 atoms): 9 s (108 k-points) and 13 s (392 k-points) on 4 vCPUs (AMD EPYC).", "r²SCAN single point with band energies, 2 runs (4 atoms, 108 k-points): 5 s (bands at 8 k-points) and 15 s (bands at 68 k-points) on 4 vCPUs.", "r²SCAN+SOC single point with band energies (4 atoms, 108 k-points, with a search for the band edges over many further k-points): 11 s on 16 vCPUs (Intel Xeon).", "Together these used 5.7 vCPU-minutes."]}}